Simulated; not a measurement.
{"formula": "NbCo2", "space_group": "Fd-3m", "property": "shifts of the vibrations at Γ with pressure", "method": {"name": "harmonic modes at Γ, from force constants by displacements in r²SCAN, in cells with 2% less and more volume, with the shape and atoms relaxed, in the same magnetic order", "program": "The DFT code, with our own scripts for the modes and their slopes", "known_error": "In our only test on a metal, Sb, the slope was nearly twice the measured one, while in 14 insulators without moments, half of 62 measured slopes, all under 10 cm⁻¹ per GPa, were met within 0.4."}, "notes": ["A Grüneisen parameter is −d ln ν/d ln V, and a slope is that times the frequency over the bulk modulus, both at zero pressure and 0 K.", "In our tests, two codes' Grüneisen parameters differed by up to 0.15 for lines above 170 cm⁻¹, and mostly by up to 0.4 for those from 90 to 150, and none under 90 was compared. For a line near 90 cm⁻¹ that pressure softens fast, they were −5.9 and −4.4.", "The k-points can move a metal's low modes far: in our tests a denser mesh raised one by half in one metal, and made a large imaginary one real in another.", "The remaining notes are on the crystal's structure and ground state.", "r²SCAN puts the magnetic metals Cr, Fe and Co too low in energy beside many of their compounds, so one that has been made can seem unstable, most of all where that element is among its competing phases.", "r²SCAN can give a metal moments that are too large, or that the real one lacks, and can choose the wrong order."], "caution": "Some of these results are doubtful; see the notes after them.", "structure": {"origin_choice": 2, "cell": {"a": 6.778}, "sites": [["Nb", "8a", 0.125, 0.125, 0.125], ["Co", "16d", 0.5, 0.5, 0.5]], "relaxed_in": "r²SCAN", "starting_structure": "a measured one from the Crystallography Open Database"}, "values": {"highest_mode_slope_cm-1_per_GPa": 3.4, "highest_mode_gruneisen_parameter": 1.96, "least_gruneisen_parameter_of_modes_from_50_cm-1": 0.4, "modes": [{"frequency_cm-1": 150, "symmetry": "T1u", "allowed_in": "infrared", "gruneisen_parameter": 1.5, "slope_cm-1_per_GPa": 1.1, "kinetic_energy_and_motion": "Co 53%, Nb 47%"}, {"frequency_cm-1": 163, "symmetry": "T2u", "allowed_in": "neither Raman nor infrared", "gruneisen_parameter": 0.4, "slope_cm-1_per_GPa": 0.3, "kinetic_energy_and_motion": "Co 100%"}, {"frequency_cm-1": 169, "symmetry": "T2g", "allowed_in": "Raman", "gruneisen_parameter": 1.9, "slope_cm-1_per_GPa": 1.5, "kinetic_energy_and_motion": "Nb 100%"}, {"frequency_cm-1": 264, "symmetry": "Eu", "allowed_in": "neither Raman nor infrared", "gruneisen_parameter": 1.82, "slope_cm-1_per_GPa": 2.3, "kinetic_energy_and_motion": "Co 100%"}, {"frequency_cm-1": 276, "symmetry": "T1u", "allowed_in": "infrared", "gruneisen_parameter": 2.02, "slope_cm-1_per_GPa": 2.6, "kinetic_energy_and_motion": "Co 91%"}, {"frequency_cm-1": 366, "symmetry": "A2u", "allowed_in": "neither Raman nor infrared", "gruneisen_parameter": 1.96, "slope_cm-1_per_GPa": 3.4, "kinetic_energy_and_motion": "Co 100%"}], "bulk_modulus_GPa": 211}, "ground_state": {"method": "r²SCAN", "program": "dft", "energy_above_hull_meV_per_atom": 15, "magnetic_order": "ferromagnetic"}, "notes_on_the_results": {"notes": ["If it's really a metal, free electrons largely hide the infrared lines.", "A separate calculation of its harmonic spectrum, by frozen waves, found no imaginary mode at its own wavevectors."]}, "run_times": {"this_property": ["r²SCAN relaxation in a fixed cell, 3 runs (6 atoms, 11×11×11 k-mesh, spin-polarised, 1 step): 7 to 8 s each on 16 vCPUs (AMD EPYC), summing to 23 s.", "r²SCAN finite-difference Γ-point phonons with their ground state, 3 runs (6 atoms, 11×11×11 k-mesh, spin-polarised): 79 s to 2.0 min each on 16 vCPUs (AMD EPYC), summing to 4.7 min.", "Together these used 82 vCPU-minutes."]}}